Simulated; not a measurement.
{"formula": "Ag9GaAl2", "space_group": "P4/mmm", "property": "relaxed structure and formation energy", "method": {"name": "r²SCAN", "program": "dft", "known_error": "On alloys and other crystals with few anions or none in our tests, it missed measured formation enthalpies by 0.05 eV per atom and volumes by 1.5% on average. Its competing phases and elements may have used any of our builds. Put on one zero, their energies agreed within 0.13 meV per atom in nine of ten, but about one magnetic run in fifty ended in another state."}, "notes": ["A learned potential took the relaxation's first steps, and DFT finished it. No distortion of lower symmetry was looked for, except any that an order of spins or orbitals brings, so the crystal may be unstable against one.", "The hull is built from a list of measured and predicted phases of these elements, in the same method. Most of those were relaxed by a learned potential and then loosely by DFT, which in a few left the potential's cell as it was.", "In our tests the cohesive energies of 22 transition metals missed by 0.4 eV per atom on average, and a compound carries its elements' errors in proportion.", "The states at the Fermi level are averaged over about 0.1 eV.", "A label such as Ag1 counts that element's sites, in the structure's order.", "The formation energy is relative to fcc Ag, α-Ga and fcc Al.", "Our list of phases has no other structure of this formula, so none was compared."], "values": {"formation_energy_eV_per_atom": -0.004, "energy_above_hull_meV_per_atom": 49, "cohesive_energy_eV_per_atom": 2.99, "band_gap_eV": 0.0, "states_at_fermi_level_per_eV_per_atom": 0.27, "unenhanced_sommerfeld_coefficient_mJ_per_K2_per_mol_of_atoms": 0.65, "density_g_per_cm3": 9.05, "volume_Å3_per_atom": 16.73, "magnetic_order": "none", "dimensions_of_bonding": 3, "is_polar": false, "nearest_neighbours_Å": {"Ag–Ag": 2.85, "Ag–Al": 2.86, "Ag–Ga": 2.88}, "neighbours": {"Ag1": "8 Ag at 2.88 Å and 4 Ga at 2.88 Å [cuboctahedron]", "Ag2": "4 Al at 2.86 Å and 8 Ag (4 at 2.86 and 4 at 2.88 Å) [cuboctahedron]", "Ag3": "8 Ag (4 at 2.85 and 4 at 2.86 Å) and 4 Al at 2.88 Å [cuboctahedron]", "Ag4": "8 Ag (2 at 2.85 and 6 at 2.88 Å), 2 Al at 2.86 Å and 2 Ga at 2.88 Å [cuboctahedron]", "Ga": "12 Ag at 2.88 Å [cuboctahedron]", "Al": "12 Ag (8 at 2.86 and 4 at 2.88 Å) [cuboctahedron]"}, "shortest_distances_of_other_pairs_Å": {"Al–Al": 4.0}, "lowest_mixture_of_other_formulas": [{"formula": "Ag4Al", "space_group": "P2_13", "share_of_atoms": 0.833, "formation_energy_eV_per_atom": -0.062, "structure_is_by_analogy": true}, {"formula": "Ag3Ga", "space_group": "R3", "share_of_atoms": 0.111, "formation_energy_eV_per_atom": -0.014, "structure_is_by_analogy": true}, {"formula": "Ga", "share_of_atoms": 0.056}], "energy_above_that_mixture_meV_per_atom": 49}, "structure": {"cell": {"a": 4.079, "c": 12.069}, "sites": [["Ag", "1a", 0, 0, 0], ["Ag", "2e", 0, 0.5, 0.5], ["Ag", "2g", 0, 0, 0.3338], ["Ag", "4i", 0, 0.5, 0.1685], ["Ga", "1c", 0.5, 0.5, 0], ["Al", "2h", 0.5, 0.5, 0.3343]], "relaxed_in": "r²SCAN", "before_relaxation": {"source": "a calculated one from the Alexandria database", "space_group": "P4/mmm", "cell": {"a": 4.096, "c": 12.321}, "sites": [["Ag", "1a", 0, 0, 0], ["Ag", "2e", 0, 0.5, 0.5], ["Ag", "2g", 0, 0, 0.3343], ["Ag", "4i", 0, 0.5, 0.1691], ["Ga", "1c", 0.5, 0.5, 0], ["Al", "2h", 0.5, 0.5, 0.334]]}}, "notes_on_the_results": {"notes": ["No lower state came from starting with parallel spins."]}, "run_times": {"relaxation_and_ground_state": ["The learned potential PET-MAD, first guess at the structure, which DFT may not use (12 atoms): 16 s on 4 vCPUs (AMD EPYC).", "r²SCAN single point, 5 runs (12 atoms): from 9 s (144 k-points, light settings) to 30 s (144 k-points, spin-polarised, light settings) on 4 vCPUs, summing to 86 s.", "r²SCAN relaxation, 2 runs (12 atoms): 10 s (243 k-points, 8 steps) and 18 s (432 k-points, 9 steps) on 16 vCPUs (AMD EPYC).", "r²SCAN single point with band energies (12 atoms, 256 k-points, bands at 130 k-points): 14 s on 16 vCPUs (AMD EPYC).", "Together these used 18 vCPU-minutes."]}}